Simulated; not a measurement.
{"formula": "SiC", "space_group": "R3m", "property": "self-trapping of a carrier as a small polaron", "of": {"carrier": "electron"}, "method": {"name": "r²SCAN supercell at one k-point, searched from several distortions in PBEsol, with the carrier's self-interaction avoided by taking its energy from an orbital of the distorted, neutral cell and its forces from a run with a twentieth of it", "program": "VASP 6.6.1, with our DFT code for the permittivities", "known_error": "In 34 cases in oxides and halides, of which only three were free holes, it agreed with measurement on whether a carrier traps itself."}, "notes": ["A starting distortion around a single atom was calculated for Si, and for no other element. A lower state may have been missed, since the starting structures covered three of the eight sites of Si.", "Only a few of the crystal's bonds and sites were distorted, so a trap elsewhere isn't ruled out.", "The remaining notes are on the crystal's structure and ground state.", "The gap in r²SCAN is typically 20 to 30% too narrow, by our tests."], "values": {"trapping_energy_eV": 0.0}, "structure": {"cell": {"a": 3.079, "c": 60.41}, "sites": [["Si", "3a", 0, 0, 0], ["Si", "3a", 0, 0, 0.0834], ["Si", "3a", 0, 0, 0.2083], ["Si", "3a", 0, 0, 0.2917], ["Si", "3a", 0, 0, 0.4584], ["Si", "3a", 0, 0, 0.5833], ["Si", "3a", 0, 0, 0.7084], ["Si", "3a", 0, 0, 0.8333], ["C", "3a", 0, 0, 0.0312], ["C", "3a", 0, 0, 0.1146], ["C", "3a", 0, 0, 0.2395], ["C", "3a", 0, 0, 0.3229], ["C", "3a", 0, 0, 0.4896], ["C", "3a", 0, 0, 0.6147], ["C", "3a", 0, 0, 0.7397], ["C", "3a", 0, 0, 0.8646]], "relaxed_in": "r²SCAN", "starting_structure": "a measured one from the Crystallography Open Database"}, "ground_state": {"method": "r²SCAN", "program": "our DFT code", "energy_above_hull_meV_per_atom": 0, "magnetic_order": "none"}, "notes_on_the_results": {"notes": ["The supercell has 144 atoms, and its images lie 9.2 Å apart. In that cell, at one mean-value k-point, away from Γ, VASP relaxed four starting distortions with PBEsol, in which none bound the electron, and then the likeliest of them with r²SCAN. In r²SCAN, at that k-point, the undistorted cell's lowest empty orbital is 54% on C and 46% on Si, counting only what lies within spheres about the atoms, which would miss much of it if it is s-like.", "No self-trapped electron was found. From the likeliest starting structure it spread too far to count as localised in both functionals, even when the forces that it exerts on the atoms were artificially increased. So the trapping energy is given as 0. A large polaron, wider than the cell, isn't ruled out."]}, "run_times": {"this_property": ["Our DFT code, r²SCAN single point (16 atoms, 64 k-points): 6 s on 4 vCPUs (Intel Xeon 6975P-C).", "Our DFT code, r²SCAN DFPT Γ-point phonons, permittivity and Born charges with their ground state (16 atoms, 64 k-points, further k-points of its own for the field's response): 25 s on 16 vCPUs (AMD EPYC)."]}}